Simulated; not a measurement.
{"formula": "InSb", "space_group": "F-43m", "property": "a dopant's or impurity's charge states, levels and formation energy", "of": {"defect": "Rh on In's site"}, "series": ["Guests on In's site in InSb (F-43m)", "Rh on In's site in different crystals"], "results": {"r²SCAN+rVV10": {"method": {"name": "r²SCAN+rVV10 supercell at one k-point, searched from several starting structures in PBEsol, corrected for its size, and set against HSE06's band edges, with the energies of the states that are stable or nearly so from a larger supercell of 128 atoms at four k-points", "program": "VASP 6.6.1 for the supercells and the alignment of the band edges, and our DFT code for the host's permittivities, gap in HSE06 and competing phases, with our own scripts for the search, the relaxations and the size correction", "known_error": "As it's run here, against 33 measured levels of 4d and 5d metals on a site (21 in Si or Ge), this method was 0.18 eV off on average, or 14% of the gap (35% at worst), and mostly too high, where guessing mid-gap is 26% off. Any that it didn't find in the gap (5) count as at its edge. That passed our mark. For impurities of all sorts it missed our pass mark in Ge, since it lacked over a fifth of the levels and it often mistook the change from one guest to another: 29 levels were 24% of the gap off on average, and mostly too high. The tests of the method as it's run here weren't blind: the calculation, and our rules for which values count, were refined after results on those cases had been seen, though nothing was fitted to them. Formation energies were checked only for 8 interstitial 3d metals in Si, and were 0.43 eV (16%) from measured ones on average, and mostly too low.", "formation_energies": "They are VASP's, all raised by 0.05 eV, which is our DFT code's difference from it on single points at a charge of 0, each with its own elements. That is because VASP's PAW files here are lighter."}, "values": {"host_band_gap_in_HSE06_eV": 0.36, "stable_charges": [0], "further_charges_may_be_stable": true, "transition_levels": [], "formation_energy_with_fermi_level_at_valence_band_top_eV": {"0": 2.41, "-1": 2.97, "-2": 3.85}, "formation_energy_with_fermi_level_in_mid_gap_eV": 2.41, "growth_for_these_energies": {"favours_the_defect": "most", "chemical_potentials_from_elements_at_0_K_eV": {"Rh": -1.05, "In": -0.17}, "in_equilibrium_with": ["solid RhIn₃ from the Materials Project", "solid RhSb₂ from the Materials Project"]}}, "bader_charges": {"method": "Bader's partition of r²SCAN+rVV10's density in our DFT code, on VASP's structures and spins, in units of e. They are usually much smaller than formal charges.", "by_the_cell's_charge": {"0": {"guest": -0.46, "atom_that_it_replaces": 0.53, "nearest_neighbours": [{"element": "Sb", "count": 4, "mean_charge": -0.23, "in_the_perfect_crystal": -0.53}]}}}, "second_code": {"method": "Our DFT code repeated the stable states in r²SCAN+rVV10 as single points on VASP's structures and spins, with its own PAW files and its own energies of the elements. It then searched each for a lower electronic state, with the spin free and the atoms held. The structures, the band edges, any change in a larger supercell and any hydrogen-like estimate are taken from the first calculation, so those aren't checked.", "formation_energy_from_the_elements_in_mid_gap": {"VASP_eV": 1.48, "dft_eV": 1.53, "difference_as_percent": 3.5}, "search_by_charge": {"0": "It found no state more than 0.05 eV lower."}}}, "HSE06": {"method": {"name": "HSE06 supercell at one k-point, with the atoms relaxed from where r²SCAN+rVV10 left them after a search in PBEsol, and corrected for its size, with r²SCAN+rVV10's changes of energy in a larger supercell of 128 atoms at four k-points", "program": "Our DFT code, after the semilocal runs in VASP 6.6.1, with our own scripts for the search, the relaxations and the size correction", "known_error": "As it's run here, against 33 measured levels of 4d and 5d metals on a site (21 in Si or Ge), this method was 0.12 eV off on average, or 10% of the gap (32% at worst), and mostly too high, where guessing mid-gap is 26% off. Any that it didn't find in the gap (6) count as at its edge. That passed our mark. For impurities of all sorts it missed our pass mark in Ge, since it lacked over a fifth of the levels and it often mistook the change from one guest to another: 30 levels were 24% of the gap off on average, and mostly too high. The tests of the method as it's run here weren't blind: the calculation, and our rules for which values count, were refined after results on those cases had been seen, though nothing was fitted to them."}, "values": {"host_band_gap_eV": 0.36, "stable_charges": [0], "transition_levels": []}}, "DD-RSH-CAM": {"method": {"name": "DD-RSH-CAM supercell at one k-point, with the atoms relaxed from where r²SCAN+rVV10 left them after a search in PBEsol, and corrected for its size, with r²SCAN+rVV10's changes of energy in a larger supercell of 128 atoms at four k-points", "program": "Our DFT code, after the semilocal runs in VASP 6.6.1, with our own scripts for the search, the relaxations and the size correction", "known_error": "As it's run here, against 31 measured levels of 4d and 5d metals on a site (21 in Si or Ge), this method was 0.17 eV off on average, or 13% of the gap (32% at worst), and mostly too high, where guessing mid-gap is 25% off. Any that it didn't find in the gap (6) count as at its edge. That passed our mark. It gave no value for 2 more. For impurities of all sorts it missed our pass mark in Ge, since it lacked over a fifth of the levels and it often mistook the change from one guest to another: 30 levels were 23% of the gap off on average, and mostly too high. The tests of the method as it's run here weren't blind: the calculation, and our rules for which values count, were refined after results on those cases had been seen, though nothing was fitted to them."}, "values": {"host_band_gap_eV": 0.44, "stable_charges": [0, -1], "transition_levels": [{"charges": "0/-1", "above_valence_band_eV": 0.43, "below_conduction_band_eV": 0.01}]}}}, "formation_energy_from_the_elements_in_mid_gap": {"about": "The guest comes from its element at 0 K, and any atom that it replaces returns to its own, so no compound limits their chemical potentials. The Fermi level is in the middle of HSE06's gap, and each method has its own lowest charge there. The elements have r²SCAN's structures and magnetic orders in each method, but for weak moments and moves worth under 0.05 eV, and any change that r²SCAN found in a larger supercell is added in each. Unless it's noted otherwise, the r²SCAN and rev-vdW-DF2 values are VASP's, shifted by our DFT code's difference from it on single points in r²SCAN. The HSE06 value comes from the same code and supercells as its levels, with no dispersion forces. The rev-vdW-DF2 value comes from single points in VASP on r²SCAN's structures and spins, at each charge within 0.5 eV of the lowest in r²SCAN. HSE06's and rev-vdW-DF2's formation energies haven't been checked against measurements. HSE06's value rests on elemental Rh, and a hybrid is poorly suited to a metal with partly filled d bands.", "r²SCAN+rVV10": {"program": "VASP, shifted towards our DFT code", "charge": 0, "energy_eV": 1.53}, "HSE06": {"program": "our DFT code", "charge": 0, "energy_eV": 1.27, "by_charge_with_fermi_level_at_valence_band_top_eV": {"0": 1.27}}, "rev-vdW-DF2": {"program": "VASP, shifted towards our DFT code", "charge": 0, "energy_eV": 1.03}, "agreement": {"on_the_sign": "they agree", "spread_eV": 0.5, "spread_as_percent_of_the_mean_size": 39}}, "explaining_quantities": {"about": "These are for the first supercell, and the charges that came out stable, except those whose energy is only an estimate. Each functional relaxes from the last one's structure, and stops once it's predicted to gain under 8 meV more (16 in r²SCAN, after its first step), so distances may be a few hundredths of an Å off its own minimum, or still the last one's. One k-point can split bonds that should be equal, by as much as 6% for a soft centre in a narrow gap, and so a splitting of that size doesn't show a real distortion. A guest's move off its site may be false too. Orbitals are Kohn–Sham ones at the supercell's one k-point, which misses the band edges, and count from that functional's own valence-band top with no correction for the cell's charge, so they aren't transition levels. The nearest atoms needn't all be bonded.", "host_band_edges_on_r²SCAN+rVV10's_structure_with_the_mean_potentials_aligned": {"r²SCAN+rVV10": {"valence_band_top_eV": 0.0, "conduction_band_bottom_eV": 0.11}, "HSE06": {"valence_band_top_eV": -0.2, "conduction_band_bottom_eV": 0.16}}, "host_static_permittivity_in_HSE06_principal_values": [16.0, 16.0, 16.0], "r²SCAN+rVV10": {"moments_and_shares": "within VASP's atomic spheres", "nearest_atoms_of_the_replaced_atom_Å": {"Sb": [2.82, 2.82, 2.82, 2.82]}, "by_charge": {"0": {"nearest_atoms_Å": {"Sb": [2.54, 2.55]}, "guest_off_its_site_Å": 0.15, "largest_move_of_a_host_atom_Å": 0.36, "the_cell's_moment_μB": 0, "highest_filled_orbital": {"eV": -0.23, "percent_on_the_guest": 36}, "lowest_empty_orbital": {"eV": 0.38, "percent_on_the_guest": 41}}}}, "HSE06": {"moments_and_shares": "Hirshfeld's and Voronoi's, in our DFT code", "nearest_atoms_of_the_replaced_atom_Å": {"Sb": [2.82, 2.82, 2.82, 2.82]}, "by_charge": {"0": {"nearest_atoms_Å": {"Sb": [2.54, 2.57, 2.57]}, "guest_off_its_site_Å": 0.19, "largest_move_of_a_host_atom_Å": 0.37, "the_cell's_moment_μB": 0, "highest_filled_orbital": {"eV": -0.31, "percent_on_the_guest": 5}, "lowest_empty_orbital": {"eV": 0.71, "percent_on_the_guest": 28}}}}, "DD-RSH-CAM": {"moments_and_shares": "Hirshfeld's and Voronoi's, in our DFT code", "nearest_atoms_of_the_replaced_atom_Å": {"Sb": [2.82, 2.82, 2.82, 2.82]}, "by_charge": {"0": {"nearest_atoms_Å": {"Sb": [2.53, 2.55]}, "guest_off_its_site_Å": 0.2, "largest_move_of_a_host_atom_Å": 0.39, "the_cell's_moment_μB": 0, "highest_filled_orbital": {"eV": -0.29, "percent_on_the_guest": 5}, "lowest_empty_orbital": {"eV": 0.75, "percent_on_the_guest": 27}}, "-1": {"nearest_atoms_Å": {"Sb": [2.57]}, "guest_off_its_site_Å": 0.11, "largest_move_of_a_host_atom_Å": 0.35, "the_cell's_moment_μB": 1, "moment_on_the_guest_μB": 0.78, "highest_filled_orbital": {"eV": 0.01, "percent_on_the_guest": 17}, "lowest_empty_orbital": {"eV": 0.79, "percent_on_the_guest": 21}}}}}, "structure": {"host": {"relaxed_in": "r²SCAN+rVV10", "relaxed_by": "our DFT code", "cell": {"a": 6.521}, "sites": [["In", "4a", 0, 0, 0], ["Sb", "4c", 0.25, 0.25, 0.25]], "starting_structure": "a measured one from the Crystallography Open Database"}, "defect_in_r²SCAN+rVV10": {"supercell_vectors_Å": [[9.781, 0.0, -9.781], [0.0, 9.781, -9.781], [9.781, 9.781, 0.0]], "the_16_nearest_atoms_from_the_guest_by_charge_Å": {"0": [["Sb", -1.58, 1.17, -1.6], ["Sb", 1.58, 1.21, 1.59], ["Sb", -1.44, -1.55, 1.44], ["Sb", 1.43, -1.55, -1.44], ["In", -3.22, 3.02, -0.04], ["In", -0.04, 3.03, -3.23], ["In", 3.23, 3.03, 0.06], ["In", 0.06, 3.04, 3.24], ["In", 3.23, -0.11, -3.22], ["In", -3.22, -0.11, 3.23], ["In", 3.21, -3.31, 0.0], ["In", -3.21, -3.32, 0.02], ["In", -0.01, -3.31, 3.22], ["In", 0.03, -3.32, -3.21], ["In", 3.32, -0.14, 3.32], ["In", -3.32, -0.17, -3.33]]}}}, "notes": {"on all the methods": ["Charges from +2 to −4 were calculated, in a supercell of 54 atoms whose images lie 13.8 Å apart. There, at one mean-value k-point, away from Γ, VASP relaxed 45 defect structures with PBEsol, and then, with r²SCAN+rVV10, the best at each charge that the defect held. A relaxation stops, often at its first step in the second functional, once it is predicted to gain under 4 meV more in the first or 8 meV in the second (16 after its first step), and that gain is counted. One that runs out of steps may have up to 50 meV left. The size correction (after Kumagai and Oba) uses a static permittivity of 16.0, from our DFT code's perturbation theory with HSE06. That permittivity may not be converged. Of the structures in PBEsol, 20 began from random distortions, at charges of +1, 0 and −1, and one of these came to no usable end. Where PBEsol left other forms near the best there, the lowest few were relaxed in r²SCAN+rVV10 too. That stage found no clearly lower state that is counted.", "An electron that might trap itself beside it wasn't sought.", "Only the nearest neighbours are listed, so longer bonds may be left out.", "Every value leaves out spin–orbit coupling.", "The host was relaxed with its symmetry kept. On a coarser k-mesh that both codes took, VASP's gap with the supercell's PAW files differs from our DFT code's in HSE06 by +0.021 eV (+5.8%), and in DD-RSH-CAM by +0.098 eV (+22.5%). The conduction-band bottom is set by our DFT code's gap, so depths below it from VASP's cells would change by as much against VASP's own.", "DD-RSH-CAM's share of exact exchange comes from the electronic permittivity in HSE06, since r²SCAN nearly closes the gap, and wasn't made self-consistent. Fitted to the screening in the random-phase approximation on r²SCAN's bands, its inverse range is 1.12 Å⁻¹.", "Spin–orbit coupling closes the host's gap in r²SCAN, or nearly does, and may invert its bands, so that gap's change may understate how far the edges move.", "The search can still miss a lower structure. In 91 settled defects of a random sample, twelve further random starting structures at each charge that they held lowered the least energy at some Fermi level by over 0.1 eV in 11, in r²SCAN's first supercell. The median of those falls was 0.4 eV (17% of the gap), and the largest 1.9 eV. Counting unstable charges too, 27 of 424 states fell by over 0.1 eV. This record's values include no such further random structures.", "To scale any error here, 0.1 eV is 28% of this crystal's gap in HSE06. The tests and other runs of ours that the methods' notes cite mostly used earlier builds of the programs."], "on r²SCAN+rVV10": ["Aligned by the mean electrostatic potential, HSE06's valence-band top lies 0.20 eV below r²SCAN+rVV10's, and its conduction-band bottom 0.05 eV above r²SCAN+rVV10's, whose gap is 0.11 eV with the supercell's settings. Spin–orbit coupling is left out, and may narrow that gap by up to a few tenths of an eV. Unless it is said below, a deep level stays put while those edges move, so its depth changes by that edge's shift.", "With r²SCAN+rVV10, VASP also relaxed the states that are stable or nearly so in a larger supercell, of 128 atoms whose images lie 18.4 Å apart, and corrected them likewise. That changed their energies by +0.22 eV at 0 and +0.22 eV at −1. In that cell they and the perfect crystal were last relaxed with four k-points in place of one, which by itself changed their energies by up to 0.11 eV. The results include those changes, while the structures are the first cell's. Any other charge takes the change of the nearest one that was repeated. Counting from the valence-band top, the first cell alone gave no level in the gap. A still larger cell might move the formation energy by up to as much again, either way.", "The defect is neutral at every Fermi level, with no level in the gap. No positive state was found to be stable in the gap (though the crossing (+1/0) lies only 0.39 eV inside the valence band). No negative state was found to be stable in the gap (though the crossing (0/−1) lies only 0.20 eV inside the conduction band).", "At a charge of 0, it has 4 Sb at 2.55 Å, where In had 4 Sb at 2.82 Å.", "Where Rh has a partly filled d or f shell, its levels are less sure, since r²SCAN misplaces such a shell.", "These numbers aren't settled, and are only for information. With the Fermi level at the valence-band top, the formation energy came out at 3.04 eV at a charge of +2 and 2.80 eV at +1.", "With the Fermi level at the valence-band top, the formation energy is 5.12 eV at a charge of −3 and 6.76 eV at −4. By these runs those charges are never stable, and in a larger cell the defect may not keep them.", "The chemical potentials rest on energies at 0 K in r²SCAN+rVV10, by our DFT code, of the elements, the host and any competing phases, each relaxed within its symmetry and searched for lower magnetic states in small cells. Those phases were picked from lists of known and predicted crystals by earlier calculations and learned potentials' estimates, so one may have been missed. Unmeasured cells that seem to be only the host with a little of the guest weren't counted."], "on HSE06": ["Our DFT code then relaxed the perfect cell and eight of the defect's structures in HSE06, on the same lattice but without dispersion forces. The perfect cell's atoms hardly moved. The valence-band top is the perfect cell's highest level, moved by HSE06's step from its k-point to the true top, and the gap of 0.4 eV is HSE06's by our DFT code. Spin–orbit coupling is left out, and may narrow that gap by up to a few tenths of an eV.", "At each structure's end our DFT code searched for a lower electronic state, with the net spin free. The atoms were held in that search, so it can miss a state that is lower only once they have moved. For the states that count it found none more than 0.03 eV lower.", "With r²SCAN+rVV10, VASP also relaxed the states that are stable or nearly so in a larger supercell, of 128 atoms whose images lie 18.4 Å apart, and corrected them likewise. That changed their energies by +0.22 eV at 0 and +0.22 eV at −1. In that cell they and the perfect crystal were last relaxed with four k-points in place of one, which by itself changed their energies by up to 0.11 eV. HSE06 wasn't run in that cell, and its energies at those charges are given the same changes. Any other charge takes the change of the nearest one that was repeated.", "The defect is neutral at every Fermi level, with no level found in the gap. No positive state was found to be stable in the gap (though the crossing (+1/0) lies only 0.13 eV inside the valence band). No negative state was found to be stable in the gap (though the crossing (0/−1) lies only 0.11 eV inside the conduction band).", "Counting from the valence-band top, the study from r²SCAN+rVV10's energies, in the same gap, has no level in the gap.", "At a charge of 0, it has 4 Sb at 2.54 to 2.57 Å, where In had 4 Sb at 2.82 Å.", "The defect's own relaxation in HSE06 gained 0.01 eV at +2, 0.01 eV at +1, 0.01 eV at 0, 0.01 eV at −1, 0.01 eV at −2, 0.01 eV at −3 and 0.01 eV at −4.", "Where Rh has a partly filled d or f shell, its levels are less sure, since its starting structures and spins come from semilocal functionals, and a hybrid too can misplace such a shell."], "on DD-RSH-CAM": ["Our DFT code then relaxed the perfect cell and eight of the defect's structures in DD-RSH-CAM, on the same lattice but without dispersion forces. The perfect cell's atoms hardly moved. The valence-band top is the perfect cell's highest level, moved by DD-RSH-CAM's step from its k-point to the true top, and the gap of 0.4 eV is DD-RSH-CAM's by our DFT code. Spin–orbit coupling is left out, and may narrow that gap by up to a few tenths of an eV. DD-RSH-CAM's share of exact exchange falls from 100% at short range to 7% at long range, which is the inverse of the crystal's electronic permittivity, and is half way between at 0.4 Å.", "At each structure's end our DFT code searched for a lower electronic state, with the net spin free. The atoms were held in that search, so it can miss a state that is lower only once they have moved. For the states that count it found none more than 0.03 eV lower.", "With r²SCAN+rVV10, VASP also relaxed the states that are stable or nearly so in a larger supercell, of 128 atoms whose images lie 18.4 Å apart, and corrected them likewise. That changed their energies by +0.22 eV at 0 and +0.22 eV at −1. In that cell they and the perfect crystal were last relaxed with four k-points in place of one, which by itself changed their energies by up to 0.11 eV. DD-RSH-CAM wasn't run in that cell, and its energies at those charges are given the same changes. Any other charge takes the change of the nearest one that was repeated.", "As the Fermi level rises through the gap, the defect's charge goes from 0 to −1. (0/−1) lies 0.43 eV above the valence-band top and 0.01 eV below the conduction-band bottom. No positive state was found to be stable in the gap (though the crossing (+1/0) lies only 0.10 eV inside the valence band).", "Counting from the valence-band top, the study from r²SCAN+rVV10's energies, in HSE06's gap of 0.4 eV, has no level in the gap.", "At a charge of 0, it has 4 Sb at 2.55 Å, where In had 4 Sb at 2.82 Å.", "The defect's own relaxation in DD-RSH-CAM gained 0.01 eV at +2, 0.00 eV at +1, 0.02 eV at 0, 0.02 eV at −1, 0.01 eV at −2, 0.01 eV at −3 and 0.01 eV at −4.", "Where Rh has a partly filled d or f shell, its levels are less sure, since its starting structures and spins come from semilocal functionals, and a hybrid too can misplace such a shell.", "The level (0/−1) lies so near the conduction-band bottom that the charge −1 may not be stable."]}, "run_times": ["HSE06 single point, with a search for lower states, in our DFT code (54 atoms): 302 s on 8 vCPUs (AMD EPYC).", "HSE06 relaxation, with a search for lower states, in our DFT code, 9 runs (54 atoms): 134 to 2,003 s each on 8 vCPUs (AMD EPYC, Intel Xeon).", "HSE06 band edges of the host in our DFT code (2 atoms): 6 s on 16 vCPUs (AMD EPYC).", "DD-RSH-CAM single point, with a search for lower states, in our DFT code (54 atoms): 335 s on 8 vCPUs (AMD EPYC).", "DD-RSH-CAM relaxation, with a search for lower states, in our DFT code, 9 runs (54 atoms): 185 to 3,224 s each on 8 vCPUs (AMD EPYC, Intel Xeon).", "DD-RSH-CAM band edges of the host in our DFT code (2 atoms): 7 s on 16 vCPUs (AMD EPYC).", "HSE06 single point of a reference in our DFT code, 2 runs (1 atoms): 16 to 24 s each on 8 vCPUs (AMD EPYC).", "r²SCAN+rVV10 single point, with a search for lower states, in our DFT code, 2 runs (54 atoms): 69 to 138 s each on 8 vCPUs (AMD EPYC).", "r²SCAN+rVV10 single point of a reference in our DFT code, 2 runs (1 atoms): 3 s each on 8 vCPUs (AMD EPYC)."]}